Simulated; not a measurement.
{"formula": "Mg4IrPdIn2", "space_group": "P-6m2", "property": "relaxed structure and formation energy", "method": {"name": "r²SCAN", "program": "dft", "known_error": "On alloys and other crystals with few anions or none in our tests, it missed measured formation enthalpies by 0.05 eV per atom and volumes by 1.5% on average. Its competing phases and elements may have used one too. Put on one zero, their energies agreed within 0.13 meV per atom in nine of ten, but about one magnetic run in fifty ended in another state."}, "notes": ["A learned potential took the relaxation's first steps, and DFT finished it. No distortion of lower symmetry was looked for, except any that an order of spins or orbitals brings, so the crystal may be unstable against one.", "The values with spin–orbit coupling rest on a further run, with no atom moved. All the others leave it out.", "The hull is built from a list of measured and predicted phases of these elements, in the same method. Most of those were relaxed by a learned potential and then loosely by DFT, which in a few left the potential's cell as it was.", "In our tests the cohesive energies of 22 transition metals missed by 0.4 eV per atom on average, and a compound carries its elements' errors in proportion.", "The states at the Fermi level are averaged over about 0.1 eV.", "A label such as Mg1 counts that element's sites, in the structure's order.", "Our list of phases has no other structure of this formula, so none was compared."], "structure": {"cell": {"a": 4.628, "c": 8.423}, "sites": [["Mg", "2g", 0, 0, 0.3227], ["Mg", "2h", "1/3", "2/3", 0.1678], ["Ir", "1a", 0, 0, 0], ["Pd", "1d", "1/3", "2/3", 0.5], ["In", "1e", "2/3", "1/3", 0], ["In", "1f", "2/3", "1/3", 0.5]], "relaxed_in": "r²SCAN", "before_relaxation": {"source": "a calculated one from the Open Quantum Materials Database", "space_group": "P-6m2", "cell": {"a": 4.671, "c": 8.415}, "sites": [["Mg", "2g", 0, 0, 0.3225], ["Mg", "2h", "1/3", "2/3", 0.1688], ["Ir", "1a", 0, 0, 0], ["Pd", "1d", "1/3", "2/3", 0.5], ["In", "1e", "2/3", "1/3", 0], ["In", "1f", "2/3", "1/3", 0.5]]}}, "values": {"formation_energy_eV_per_atom": -0.417, "energy_above_hull_meV_per_atom": 3, "cohesive_energy_eV_per_atom": 3.27, "band_gap_eV": 0.0, "states_at_fermi_level_per_eV_per_atom": 0.48, "unenhanced_sommerfeld_coefficient_mJ_per_K2_per_mol_of_atoms": 1.14, "density_g_per_cm3": 6.65, "volume_Å3_per_atom": 19.53, "magnetic_order": "none", "formation_energy_with_spin_orbit_eV_per_atom": -0.412, "band_gap_with_spin_orbit_eV": 0.0, "states_at_fermi_level_with_spin_orbit_per_eV_per_atom": 0.5, "dimensions_of_bonding": 3, "is_polar": false, "nearest_neighbours_Å": {"Ir–In": 2.67, "Pd–In": 2.67, "Mg–Ir": 2.72, "Mg–Pd": 2.8}, "neighbours": {"Mg1": "1 Ir at 2.72 Å, 4 Mg (3 at 2.97 and 1 at 2.99 Å), 3 In at 3.06 Å and 3 Pd at 3.06 Å", "Mg2": "1 Pd at 2.80 Å, 4 Mg (1 at 2.83 and 3 at 2.97 Å), 3 Ir at 3.02 Å and 3 In at 3.02 Å", "Ir": "3 In at 2.67 Å and 8 Mg (2 at 2.72 and 6 at 3.02 Å)", "Pd": "3 In at 2.67 Å and 8 Mg (2 at 2.80 and 6 at 3.06 Å)", "In1": "3 Ir at 2.67 Å and 6 Mg at 3.02 Å", "In2": "3 Pd at 2.67 Å and 6 Mg at 3.06 Å"}, "lowest_mixture_of_other_formulas": [{"formula": "Mg2IrIn", "space_group": "P6_3/mmc", "share_of_atoms": 0.5, "formation_energy_eV_per_atom": -0.379, "structure_is_from": "OQMD"}, {"formula": "Mg2PdIn", "space_group": "P4/mmm", "share_of_atoms": 0.5, "formation_energy_eV_per_atom": -0.461, "structure_is_from": "Alexandria"}], "energy_above_that_mixture_meV_per_atom": 3}, "notes_on_the_results": {"notes": ["The formation energy is relative to hcp Mg, fcc Ir, fcc Pd (ferromagnetic in r²SCAN, unlike the real metal; the moments lower that metal by about 10 meV per Pd atom) and tetragonal In.", "The relaxed crystal is itself among the listed phases, one from OQMD.", "No lower state came from starting with parallel or opposed spins."]}, "run_times": {"relaxation_and_ground_state": ["The learned potential PET-MAD, first guess at the structure, which DFT may not use (8 atoms): 19 s on 4 vCPUs (AMD EPYC).", "r²SCAN single point, 7 runs (8 atoms): from 9 s (320 k-points, light settings) to 25 s (726 k-points) on 4 vCPUs (AMD EPYC), summing to 1.9 min.", "r²SCAN single point, 3 runs (16 atoms, spin-polarised, light settings): from 16 s (192 k-points) to 34 s (256 k-points) on 16 vCPUs (AMD EPYC), summing to 73 s.", "r²SCAN relaxation (8 atoms, 320 k-points, 5 steps): 20 s on 4 vCPUs (AMD EPYC).", "r²SCAN relaxation (8 atoms, 726 k-points, 4 steps): 11 s on 16 vCPUs (AMD EPYC).", "r²SCAN single point with band energies (8 atoms, 405 k-points, bands at 128 k-points): 35 s on 4 vCPUs (AMD EPYC).", "r²SCAN single point with density of states (8 atoms, 196 k-points, 1,568-point k-mesh for the density of states): 21 s on 4 vCPUs (AMD EPYC).", "r²SCAN+SOC single point with density of states (8 atoms, 196 k-points, 1,568-point k-mesh for the density of states): 26 s on 16 vCPUs (AMD EPYC).", "Together these used 43 vCPU-minutes."]}}